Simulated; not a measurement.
{"formula": "TlCl", "space_group": "Pm-3m", "property": "relaxed structure and ground state", "method": {"name": "SCAN", "program": "VASP 6.6.1", "in_general": "The crystal is relaxed with density functional theory in VASP, a plane-wave PAW code, using SCAN, a meta-GGA functional, with spin. DFT starts from a learned potential's guess (PET-MAD or PET-OMat) where that lies near the starting structure, and from the starting structure too where the guess goes far. A few collinear magnetic orders are tried wherever a moment survives, and the relaxation keeps the starting symmetry unless such an order lowers it. All this is at 0 K, for perfectly ordered crystals, without zero-point energy, spin–orbit coupling, a Hubbard U or long-range dispersion forces. VASP gives the energies, forces and stresses, and our own optimiser moves the atoms and the cell, with the stress corrected for the finite cutoff.", "caveats": ["Spin–orbit coupling, which is left out, may narrow this gap. In our tests on 202 insulators with thallium, pooled over methods from PBE and r²SCAN to hybrids and G₀W₀, it took 0.15 eV off the gap in the median, and up to 1.0."]}, "values": {"volume_Å3_per_atom": 27.84, "density_g_per_cm3": 7.15, "formation_energy_eV_per_atom": -1.136, "band_gap_eV": 2.45, "least_direct_gap_eV": 2.45, "magnetic_order": "none"}, "structure": {"cell": {"a": 3.819}, "sites": [["Tl", "1a", 0, 0, 0], ["Cl", "1b", 0.5, 0.5, 0.5]], "relaxed_in": "SCAN", "starting_structure": "a measured one from the Crystallography Open Database", "before_relaxation": {"space_group": "Pm-3m", "cell": {"a": 3.834}, "sites": [["Tl", "1a", 0, 0, 0], ["Cl", "1b", 0.5, 0.5, 0.5]]}}, "measured": ["Measured at an unlisted temperature: a = 3.834 Å (Wyckoff, Crystal Structures, volume 1, 1963; COD 9008794). That cell is probably in the old kX units, and so may be 0.2% too short. The relaxed volume is 1.2% smaller."], "notes_on_the_results": {"notes": ["Relaxed TlCl: space group Pm-3m, 2 atoms in the primitive cell, 27.84 Å³ per atom, 7.15 g/cm³", "Neighbours: Tl has 8 Cl at 3.31 Å [TlCl₈ cube]. Cl has 8 Tl at 3.31 Å. The shortest Tl–Tl distance is 3.82 Å.", "Formation energy: −1.136 eV per atom, from hcp Tl (space group P6_3/mmc) and Cl₂ molecules.", "Magnetism: no moments survive from a start with parallel spins.", "Band gap (SCAN): 2.45 eV, direct, at X. Spin–orbit coupling, which is left out, may narrow this gap. In our tests on 202 insulators with thallium, pooled over methods from PBE and r²SCAN to hybrids and G₀W₀, it took 0.15 eV off the gap in the median, and up to 1.0."]}, "run_times": {"this_calculation": ["The learned potential PET-MAD, first guess at the structure, which DFT may not use (2 atoms): 14 s on 4 vCPUs (AMD EPYC).", "VASP, SCAN single point (2 atoms, 5×5×5 k-mesh, spin-polarised, light settings): 45 s on 4 vCPUs (Intel Xeon).", "The learned potential PET-OMat, finite-difference Hessian to precondition DFT's relaxation, 2 runs (2 atoms): 11 to 14 s each on 4 vCPUs (AMD EPYC).", "VASP, SCAN relaxation, 2 runs (2 atoms, 3 steps): 62 s (5×5×5 k-mesh) and 97 s (500 k-points) on 4 vCPUs (Intel Xeon).", "VASP, SCAN single point with band energies (2 atoms, 256 k-points, bands at 89 k-points): 89 s on 4 vCPUs (Intel Xeon).", "Together these used 22 vCPU-minutes."]}}